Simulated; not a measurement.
{"formula": "C13H9ClOS", "space_group": "P2_1", "property": "electric field gradients and quadrupole couplings", "method": {"name": "r²SCAN+rVV10", "program": "dft", "known_error": "In our tests on 74 crystals, 83 quadrupole couplings of various elements lay typically 10% from the measured ones, and within 25% four times in five, though small ones can be far off."}, "notes": ["The gradients are for atoms at rest. Vzz is the tensor's principal value of largest size. A coupling is the size of eQVzz/h, for the isotope's tabulated quadrupole moment Q (Stone, IAEA, INDC(NDS)-0833, 2021). A site's number counts its element's sites in the structure's order.", "Our tests had no ²H. Where water or a CH₃, NH₃ or NH₄ group turns, a measured coupling is an average, and can be far smaller.", "The remaining notes are on the crystal's structure and ground state.", "In a crystal of molecules, the gap in r²SCAN+rVV10 was typically 35 to 45% narrower than by G₀W₀ in our tests."], "structure": {"cell": {"a": 5.825, "b": 4.819, "c": 19.216, "beta": 94.89}, "sites": [["C", "2a", 0.0163, 0.0308, 0.423], ["C", "2a", 0.007, 0.4521, 0.8751], ["C", "2a", 0.0423, 0.2182, 0.6763], ["C", "2a", 0.1157, 0.3354, 0.6151], ["C", "2a", 0.1704, 0.8033, 0.3017], ["C", "2a", 0.136, 0.8641, 0.7692], ["C", "2a", 0.1925, 0.0254, 0.716], ["C", "2a", 0.2249, 0.1114, 0.3993], ["C", "2a", 0.2309, 0.4913, 0.8589], ["C", "2a", 0.3032, 1, 0.3389], ["C", "2a", 0.2815, 0.1338, 0.9401], ["C", "2a", 0.3096, 0.692, 0.8082], ["C", "2a", 0.3862, 0.3061, 0.8965], ["H", "2a", 0.0396, 0.3564, 0.2162], ["H", "2a", 0.0426, 0.6208, 0.53], ["H", "2a", 0.1481, 0.059, 0.1452], ["H", "2a", 0.2311, 0.7203, 0.2542], ["H", "2a", 0.2793, 0.2715, 0.5972], ["H", "2a", 0.369, 1.0141, 0.7016], ["H", "2a", 0.3571, -0.0287, 0.9733], ["H", "2a", 0.4632, 0.0709, 0.3204], ["H", "2a", 0.4329, 0.7976, 0.1114], ["O", "2a", 0.4827, 0.2095, 0.2002], ["S", "2a", -0.0101, 0.1933, 0.9349], ["Cl", "2a", 0.3898, 0.3614, 0.4455]], "relaxed_in": "r²SCAN+rVV10", "starting_structure": "a measured one from the Crystallography Open Database"}, "values": {"sites": {"C1": {"Vzz_1e21_V_per_m2": 2.61, "asymmetry": 0.25}, "C2": {"Vzz_1e21_V_per_m2": -2.6, "asymmetry": 0.26}, "C3": {"Vzz_1e21_V_per_m2": 2.59, "asymmetry": 0.26}, "C4": {"Vzz_1e21_V_per_m2": 3.13, "asymmetry": 0.07}, "C5": {"Vzz_1e21_V_per_m2": 3.1, "asymmetry": 0.04}, "C6": {"Vzz_1e21_V_per_m2": 2.29, "asymmetry": 0.48}, "C7": {"Vzz_1e21_V_per_m2": 3.9, "asymmetry": 0.32}, "C8": {"Vzz_1e21_V_per_m2": -3.7, "asymmetry": 0.57}, "C9": {"Vzz_1e21_V_per_m2": 1.84, "asymmetry": 0.04}, "C10": {"Vzz_1e21_V_per_m2": 2.72, "asymmetry": 0.28}, "C11": {"Vzz_1e21_V_per_m2": -2.39, "asymmetry": 0.26}, "C12": {"Vzz_1e21_V_per_m2": 4.41, "asymmetry": 0.24}, "C13": {"Vzz_1e21_V_per_m2": 2.37, "asymmetry": 0.12}, "H1": {"Vzz_1e21_V_per_m2": 2.84, "asymmetry": 0.09, "isotope": "2H", "quadrupole_coupling_size_MHz": 0.196, "highest_NQR_line_MHz": 0.152}, "H2": {"Vzz_1e21_V_per_m2": 2.85, "asymmetry": 0.06, "isotope": "2H", "quadrupole_coupling_size_MHz": 0.197, "highest_NQR_line_MHz": 0.151}, "H3": {"Vzz_1e21_V_per_m2": 2.71, "asymmetry": 0.1, "isotope": "2H", "quadrupole_coupling_size_MHz": 0.187, "highest_NQR_line_MHz": 0.145}, "H4": {"Vzz_1e21_V_per_m2": 2.84, "asymmetry": 0.06, "isotope": "2H", "quadrupole_coupling_size_MHz": 0.197, "highest_NQR_line_MHz": 0.151}, "H5": {"Vzz_1e21_V_per_m2": 2.83, "asymmetry": 0.06, "isotope": "2H", "quadrupole_coupling_size_MHz": 0.196, "highest_NQR_line_MHz": 0.15}, "H6": {"Vzz_1e21_V_per_m2": 2.76, "asymmetry": 0.04, "isotope": "2H", "quadrupole_coupling_size_MHz": 0.191, "highest_NQR_line_MHz": 0.145}, "H7": {"Vzz_1e21_V_per_m2": 2.95, "asymmetry": 0.08, "isotope": "2H", "quadrupole_coupling_size_MHz": 0.204, "highest_NQR_line_MHz": 0.157}, "H8": {"Vzz_1e21_V_per_m2": 2.88, "asymmetry": 0.07, "isotope": "2H", "quadrupole_coupling_size_MHz": 0.199, "highest_NQR_line_MHz": 0.153}, "H9": {"Vzz_1e21_V_per_m2": 3.05, "asymmetry": 0.04, "isotope": "2H", "quadrupole_coupling_size_MHz": 0.211, "highest_NQR_line_MHz": 0.16}, "O": {"Vzz_1e21_V_per_m2": -16.8, "asymmetry": 0.05, "isotope": "17O", "quadrupole_coupling_size_MHz": 10.4, "highest_NQR_line_MHz": 3.12}, "S": {"Vzz_1e21_V_per_m2": 15.5, "asymmetry": 0.31, "isotope": "33S", "quadrupole_coupling_size_MHz": 26.0, "highest_NQR_line_MHz": 13.2}, "Cl": {"Vzz_1e21_V_per_m2": 34.3, "asymmetry": 0.13, "Vzz_axis": "towards a neighbouring C", "isotope": "35Cl", "quadrupole_coupling_size_MHz": 67.7, "highest_NQR_line_MHz": 33.9}}}, "ground_state": {"method": "r²SCAN+rVV10", "program": "dft", "energy_above_hull_meV_per_atom": 230, "magnetic_order": "none"}, "notes_on_the_results": {"notes": ["Among the atoms of Cl, Vzz lies along 2 different directions.", "By Löwdin's projections, Cl's p orbital along the axis of Vzz holds 1.28 electrons, and the two across it 1.93 each on average. These counts move charge from anions to cations, so they compare only between sites with like neighbours, and to about 0.03 electron. In our tests such counts followed large changes of a gradient, but not always those of about 10%.", "The remaining notes are on the crystal's structure and ground state.", "Its volume ends 7% smaller than in the measured structure from which it began. The calculation leaves out thermal and zero-point expansion."]}, "run_times": {"this_property": ["r²SCAN+rVV10 single point with electric field gradients (50 atoms, 84 k-points): 20 s on 16 vCPUs (AMD EPYC).", "r²SCAN+rVV10 single point (50 atoms, 84 k-points): 36 s on 16 vCPUs (AMD EPYC).", "Together these used 15 vCPU-minutes."]}}